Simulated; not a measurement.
{"formula": "RbHTeOF4", "space_group": "C2/c", "property": "Pockels effect", "method": {"name": "the symmetry of the structure as r²SCAN relaxed it, within 0.03 Å", "program": "dft", "known_error": "It is exact for that structure, but the relaxation can lose a weak distortion, and can't find one that the starting structure's symmetry forbids."}, "notes": ["The values leave out spin–orbit coupling.", "The remaining notes are on the crystal's structure and ground state.", "The gap of a halide in r²SCAN is typically 25 to 35% too narrow, by our tests."], "structure": {"cell": {"a": 15.815, "b": 4.864, "c": 13.723, "beta": 93.59}, "sites": [["Rb", "8f", 0.1499, 0.1062, 0.3694], ["H", "8f", 0.1814, 0.1399, 0.1274], ["Te", "8f", 0.0876, 0.4673, 0.6227], ["O", "8f", 0.1872, 0.3241, 0.1565], ["F", "8f", 0.0287, 0.1812, 0.1468], ["F", "8f", 0.1008, 0.3785, 0.7657], ["F", "8f", 0.1006, 0.3921, 0.9862], ["F", "8f", 0.1786, 0.1822, 0.5896]], "relaxed_in": "r²SCAN", "starting_structure": "a calculated one from the Materials Project"}, "values": {"largest_r_pm_per_V": 0.0, "largest_n3r_pm_per_V": 0.0, "largest_n3r_over_the_permittivity_along_the_field_pm_per_V": 0.0}, "ground_state": {"method": "r²SCAN", "program": "dft", "energy_above_hull_meV_per_atom": 0, "magnetic_order": "none"}, "notes_on_the_results": {"notes": ["It is zero, since the crystal has an inversion centre.", "The remaining notes are on the crystal's structure and ground state.", "The crystal's relaxation began in space group Cc with 32 atoms in the primitive cell, and ended within 0.03 Å of the higher symmetry of space group C2/c."]}}